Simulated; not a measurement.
{"formula": "NiPt6Ga", "space_group": "P4/mmm", "property": "altermagnetism and spin splitting", "method": {"name": "r²SCAN", "program": "dft", "known_error": "Its classing of a given order agreed with a second analysis for all 137 antiferromagnets in our tests, so it is as sure as the calculated order and structure."}, "notes": ["The values leave out spin–orbit coupling.", "The remaining notes are on the crystal's structure and ground state.", "r²SCAN can give a metal moments that are too large, or that the real one lacks, and can choose the wrong order."], "caution": "The crystal's structure or ground state is in some doubt; see the notes after the results.", "values": {"is_altermagnet": false, "largest_spin_moment_within_a_sphere_μB": 1.23}, "structure": {"cell": {"a": 3.891, "c": 7.756}, "sites": [["Ni", "1a", 0, 0, 0], ["Pt", "1c", 0.5, 0.5, 0], ["Pt", "1d", 0.5, 0.5, 0.5], ["Pt", "4i", 0, 0.5, 0.2472], ["Ga", "1b", 0, 0, 0.5]], "relaxed_in": "r²SCAN", "starting_structure": "a calculated one from the Alexandria database"}, "ground_state": {"method": "r²SCAN", "program": "dft", "energy_above_hull_meV_per_atom": 39, "magnetic_order": "antiferromagnetic"}, "notes_on_the_results": {"notes": ["In the calculated order, spins are opposed in 3/4 of the Ni–Ni pairs at 3.89 Å and in half at 5.50 Å. The real crystal's pattern can be another.", "It isn't an altermagnet, since a translation takes one spin's atoms to the other's, which makes the two spins' bands the same at every k-point. None of the orders that were searched is one.", "The remaining notes are on the crystal's structure and ground state.", "In its magnetic order, a distortion strains the crystal by up to 0.2% and shifts atoms by up to 0.02 Å, which is averaged out in the structure that is given."]}}